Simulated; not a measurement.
{"step": "MoOCl4* + SiI3* → MoOCl3* + SiClI3*", "face": "Mo₃Si(110)", "about": "Part of a network of reactions for the thermal atomic layer deposition of Mo3Si on itself. The slab was cut from the crystal at rev-vdW-DF2's lattice (a = 4.891 Å), and is 6.7 Å thick, with its lowest 44% of atoms held and Si outermost. In rev-vdW-DF2 it had the lowest surface energy of 15 endings of 5 low-index faces that aren't polar, each in its smallest cell, at chemical potentials midway between those of the film's equilibria with its two neighbouring solids. In rev-vdW-DF2's tests of this slab with Cl, CO and an adatom, a finer k-mesh than the energies' moved an energy of adsorption by up to 0.008 eV (0.5%), a wider cell (where the site was the same) by 0.005 eV (0.3%), and more held layers by 0.05 eV (3.1%), where the percentages are of those energies' mean size.", "method": "Plane-wave PAW DFT in our DFT code. rev-vdW-DF2 made the structures and vibrations, from starts that learned potentials proposed, and r²SCAN+rVV10, optB88-vdW and RPBE are single points on those structures. optB88-vdW is close kin to rev-vdW-DF2, so their agreement shows little, and RPBE has no dispersion, so it binds large fragments too weakly. A star marks what is adsorbed. Each fragment is alone in its cell on a clean face, where a film that grows is crowded and rough. Energies are electronic, with no zero-point energy unless they say so. The slab is Mo72Si36, with its lowest 48 atoms held, in a cell of 2.03 nm² by 25 Å, with a dipole correction. Its k-mesh is 2×2 shifted for structures and 2×2 shifted for energies, which are extrapolated from a Gaussian smearing of 0.2 eV. Each energy had a search for lower electronic states. rev-vdW-DF2's also tested for a magnet, and the other methods have spin only where it found one. Wavenumbers are with the slab held still, so by the reduced mass the stretch of a bond to one of its atoms is too low, by up to about half where that atom is much the lighter. Reactants and products are each at their lowest found, and apart, from runs that aren't among those timed here. For a metal complex that any cycle doses, a whole silane, H2, O2, O3 and N2O, that is only among the forms in which it lands from the gas. Atoms count as bonded within 1.22 times the sum of their covalent radii plus 0.1 Å, and hollows of different stacking aren't told apart.", "search": "The learned potential PET-MAD began 18 scans and 40 guesses with the bonds half made, and refined the lowest, which it also tried at 24 other places. Another learned potential climbed from 32 copies of the lowest tops. DFT tried 2 of the lowest paths, and a lower one may exist. Moves between sites and conformers are taken to be faster than the step. One calculator jumped between all these structures, which is the likely cause of any warning on its trajectory's energy.", "known_errors": ["Against 15 barriers of small molecules on Ru, Rh, Ir and NiAl, derived from measurements (three are those of functionals that match molecular beams, one of them RPBE), the mean absolute error was 0.41 eV (46% of the mean size) in rev-vdW-DF2, 0.50 (55%) in r²SCAN+rVV10, 0.35 (39%) in optB88-vdW and 0.16 (18%) in RPBE. On average rev-vdW-DF2 put the 7 from the gas 0.56 eV (77%) too low, the 5 splittings on the surface 0.29 eV (31%) too low and the 3 recombinations 0.28 eV (22%) too high. In rev-vdW-DF2, 29 differences between them of over 0.2 eV (0.87 on average) were 58% off, and 86% had the right sign. So rev-vdW-DF2 missed our pass mark (0.2 eV and 25%, with differences under 50% off and 85% right in sign). RPBE met it. Trends between faces are barely tested. No measured case had a halogen, a precursor or a large ligand, or was on Mo or a silicide.", "In all 26 whole reactions that were checked against tabulated enthalpies (of metal halides, carbonyls and RuO₄), all four methods put the way from the gaseous precursor to the film too far uphill, by a mean 1.6 to 1.9 eV a molecule (47% to 57% of the mean size). Their spread doesn't show this error, and how it's shared among the steps is unknown.", "A random 162 steps were searched again on PET-MAD alone, about three times as hard and from another seed. In rev-vdW-DF2 its top was over 0.1 eV lower (about 14% of a typical barrier) in 24, and that much higher in 11. Only 10 of the lower ones were converged saddles that lead to the products, and those were at most 0.5 eV lower.", "As a test of the program alone, VASP made r²SCAN+rVV10 single points on the same structures for 1099 steps of smaller fragments without spin. Its barriers differed from our DFT code's by a mean 0.004 eV (0.6% of their mean size), and by at most 0.03."], "outcome": "The top is a saddle that was converged on DFT's forces, with a negative curvature along its mode. DFT relaxations from its two sides gave the structures before and after it. Those could stop at 0.05 eV/Å, so either may be a shelf and no true minimum.", "top_above_the_reactants_eV": {"rev-vdW-DF2": 1.08, "r²SCAN+rVV10": 1.28, "optB88-vdW": 1.02, "RPBE": 1.69, "range": "0.67 eV, 53% of their mean size (0.26 eV without RPBE)"}, "reaction_energy_eV": {"rev-vdW-DF2": -0.23, "r²SCAN+rVV10": -0.24, "optB88-vdW": -0.16, "RPBE": 0.13, "range": "0.37 eV, 195% of their mean size (0.08 eV without RPBE)", "signs": "differ, but only by RPBE's"}, "rates": {"about": "By transition-state theory, at kT/h over the highest in free energy of the top and the two sides, with no tunnelling, diffusion or count of equivalent paths. Where two fragments meet, a constant is per site, and is to be multiplied by both coverages. The adsorbate's atoms vibrate harmonically on a rigid slab, with imaginary modes and those under 50 cm⁻¹ raised to that, which understates the entropy of what is loosely bound.", "°C": [200, 300, 400], "forward": {"rev-vdW-DF2_zero_point_change_to_the_top_eV": -0.03, "rev-vdW-DF2_prefactor_over_the_top_at_300_°C_per_s": "7.1e+12", "log10_rate_constant_per_s": {"rev-vdW-DF2": [1.6, 3.6, 5.0], "r²SCAN+rVV10": [-0.5, 1.9, 3.5], "optB88-vdW": [2.2, 4.1, 5.5], "RPBE": [-4.9, -1.7, 0.5], "range": [7.1, 5.8, 5.0], "range_without_RPBE": [2.7, 2.2, 2.0]}}, "backward": {"rev-vdW-DF2_zero_point_change_to_the_top_eV": -0.03, "rev-vdW-DF2_prefactor_over_the_top_at_300_°C_per_s": "9.3e+12", "log10_rate_constant_per_s": {"rev-vdW-DF2": [-0.7, 1.7, 3.4], "r²SCAN+rVV10": [-2.9, -0.1, 1.9], "optB88-vdW": [0.6, 2.8, 4.4], "RPBE": [-3.3, -0.5, 1.6], "range": [3.9, 3.3, 2.8], "range_without_RPBE": [3.5, 2.9, 2.5]}}}, "in_rev-vdW-DF2": {"apart": {"MoOCl4*": "Mo to 2 Mo and 1 Si; Cl to 1 Mo (×2); Cl to 1 Si; O to 1 Mo and 1 Si", "SiI3*": "Si to 1 Mo; I to 1 Mo (×2)", "MoOCl3*": "Mo to 4 Mo and 2 Si; Cl to 1 Mo (×2); Cl to 1 Si; O to 2 Mo and 1 Si", "SiClI3*": "Si to 1 Si; I to 1 Mo (×3)"}, "along_the_path": {"before": {"eV_against_the_top_on_the_structures_mesh": -0.89, "parting_Mo1–Cl3_Å": 2.36, "forming_Cl3–Si8_Å": 5.47, "bonded": "Mo to 2 Mo and 1 Si; Cl to 1 Si; Cl to 1 Mo (×2); O to 1 Mo and 1 Si; I to 1 Mo (×3); Si to 1 Si"}, "top": {"eV_against_the_top_on_the_structures_mesh": 0.0, "parting_Mo1–Cl3_Å": 2.73, "forming_Cl3–Si8_Å": 2.71, "bonded": "Mo to 2 Mo and 2 Si; Cl to 1 Si; Cl to 1 Mo (×2); O to 1 Mo and 1 Si; I to 1 Mo (×2); Si to 1 Si; I to 1 Mo and 1 Si"}, "after": {"eV_against_the_top_on_the_structures_mesh": -1.2, "parting_Mo1–Cl3_Å": 5.69, "forming_Cl3–Si8_Å": 2.11, "bonded": "Mo to 2 Mo and 2 Si; Cl to 1 Si; Cl to 1 Mo (×2); O to 1 Mo and 1 Si; I to 1 Mo (×3); Si to 1 Si"}}, "at_the_top": {"bonds_to_the_slab_Å": {"Mo1–Mo(s)": [2.41, 3.26], "Mo1–Si(s)": [2.72, 2.99], "Cl2–Si(s)": [2.19], "Cl4–Mo(s)": [2.61], "Cl5–Mo(s)": [2.6], "O6–Si(s)": [1.68], "O6–Mo(s)": [2.11], "I7–Mo(s)": [2.84], "Si8–Si(s)": [2.46], "I9–Mo(s)": [2.88], "I9–Si(s)": [3.11], "I10–Mo(s)": [2.85]}, "own_bonds_Å": {"Mo1–Cl2": 2.56, "Mo1–Cl3": 2.73, "Mo1–Cl4": 2.55, "Mo1–Cl5": 2.5, "Mo1–O6": 2.14, "Cl3–Si8": 2.71, "I7–Si8": 3.05, "Si8–I9": 2.78, "Si8–I10": 2.93}, "bader_charge_e": -2.8, "bader_charges_e": {"Mo1": 1.17, "Cl2": -0.65, "Cl3": -0.56, "Cl4": -0.55, "Cl5": -0.56, "O6": -1.35, "I7": -0.34, "Si8": 0.65, "I9": -0.31, "I10": -0.31}, "work_function_eV": {"clean": 4.7, "with_it": 5.17}, "d_band_centre_of_the_bonded_atoms_when_clean_eV": -0.28, "largest_move_of_a_slab_atom_Å": 0.2, "wavenumbers_cm-1": "147i 36 40 48 57 68 71 76 86 87 92 99 102 111 120 133 152 166 172 185 187 204 212 235 247 262 280 301 429 616", "structure_Å": "Mo1 0.00 0.00 1.67; Cl2 2.01 -1.49 2.21; Cl3 1.62 1.25 3.47; Cl4 -1.89 1.66 2.05; Cl5 -0.99 -2.24 2.15; O6 0.77 1.85 0.91; I7 6.93 2.89 2.42; Si8 4.05 1.88 2.47; I9 3.42 4.58 2.27; I10 5.51 -0.65 2.31; Mo(s) -0.65 -2.42 -0.42; Mo(s) 0.46 0.47 -0.66; Si(s) -2.09 -0.39 -0.03; Si(s) 1.90 -1.61 0.02; Mo(s) -2.34 2.11 -0.48; Si(s) 0.22 3.16 0.01; Mo(s) 6.97 2.82 -0.41; Si(s) 4.32 1.88 0.03; Mo(s) 4.14 4.45 -0.52; Si(s) 2.77 6.58 -0.02; Mo(s) 5.81 -0.24 -0.49"}}, "notes": ["Whatever has over nine atoms other than H is in a wider cell than the rest. Each energy is taken against its own cell's clean slab."], "run_times": ["a search for a fragment's poses with the learned potential PET-MAD (114 atoms): 1,364 s on 16 vCPUs (AMD EPYC).", "a search for a step's saddles with the learned potential PET-MAD (118 atoms): 2,235 s on 16 vCPUs (AMD EPYC).", "rev-vdW-DF2 search for a saddle and its ends in our DFT code, with the learned potential PET-MAD choosing the steps, 2 runs (118 atoms): 1,589 to 1,696 s each on 16 vCPUs (Intel Xeon).", "rev-vdW-DF2 relaxation of a slab in our DFT code (108 atoms): 55 s on 16 vCPUs (AMD EPYC).", "rev-vdW-DF2 single point on a slab in our DFT code, with a search for lower electronic states, 3 runs (108 to 118 atoms): 33 to 774 s each on 16 vCPUs (AMD EPYC, Intel Xeon).", "r²SCAN+rVV10 single point on a slab in our DFT code, with a search for lower electronic states, 2 runs (108 to 118 atoms): 122 to 255 s each on 16 vCPUs (AMD EPYC, Intel Xeon).", "optB88-vdW single point on a slab in our DFT code, with a search for lower electronic states, 2 runs (108 to 118 atoms): 48 to 83 s each on 16 vCPUs (AMD EPYC).", "RPBE single point on a slab in our DFT code, with a search for lower electronic states, 2 runs (108 to 118 atoms): 31 to 80 s each on 16 vCPUs (AMD EPYC, Intel Xeon).", "searches for saddles and their ends with a learned potential, and not DFT (118 atoms): 39 s on one shared H100.", "rev-vdW-DF2 force constants of an adsorbate by finite differences in our DFT code, 2 runs (118 atoms): 1,122 to 1,529 s each on 16 vCPUs (AMD EPYC, Intel Xeon)."]}